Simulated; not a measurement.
{"formula": "Zr3Ni2RuGa3", "space_group": "P-62m", "property": "plasma frequency and Fermi velocity", "method": {"name": "r²SCAN", "program": "The DFT code and BoltzTraP2 26.3.1", "known_error": "In our tests on 28 metals, its plasma frequencies missed the measured ones by 13% in the median and were mostly too high, most of all in the magnets Fe and FeSn, at 1.7 and 2.6 times the measured."}, "notes": ["BoltzTraP2 interpolated the bands from 315 irreducible k-points. The sums over the Fermi surface are at 300 K, without spin–orbit coupling. The plasma frequency is Drude's, unscreened. All electrons are taken to have one mean free path λ, which isn't calculated. Correlations that make electrons heavier are left out."], "values": {"plasma_frequency_eV": 2.44, "rms_fermi_velocity_1e5_m_per_s": 3.56, "resistivity_times_mean_free_path_1e-16_ohm_m2": 30.7, "lowest_plasma_frequency_eV": 1.66, "highest_plasma_frequency_eV": 3.53, "resistivity_times_mean_free_path_along_best_axis_1e-16_ohm_m2": 15.6, "resistivity_times_mean_free_path_along_worst_axis_1e-16_ohm_m2": 59.6}, "structure": {"cell": {"a": 7.1, "c": 3.298}, "sites": [["Zr", "3f", 0.3927, 0, 0], ["Ni", "2d", "1/3", "2/3", 0.5], ["Ru", "1a", 0, 0, 0], ["Ga", "3g", 0.7174, 0, 0.5]], "relaxed_in": "r²SCAN", "starting_structure": "a calculated one from the Open Quantum Materials Database"}, "ground_state": {"method": "r²SCAN", "program": "dft", "energy_above_hull_meV_per_atom": 36, "magnetic_order": "none"}, "notes_on_the_results": {"notes": ["The plasma frequency is 1.66 eV in the ab plane and 3.53 along c, with a root mean square of 2.44. On their own k-mesh, these sums have 0.29 states per eV and atom at the Fermi level.", "The resistivity times λ is 59.6 × 10⁻¹⁶ Ω m² in the ab plane and 15.6 along c, with a harmonic mean of 30.7."]}, "run_times": {"this_property": ["r²SCAN single point with band energies (9 atoms, 432 k-points, bands at 64 k-points): 21 s on 4 vCPUs (AMD EPYC).", "r²SCAN single point with band energies, 4 runs (9 atoms, 432 k-points): from 12 s (bands at 315 k-points) to 25 s (bands at 320 k-points) on 16 vCPUs (AMD EPYC), summing to 72 s.", "BoltzTraP2, band interpolation and Boltzmann transport, 3 runs (9 atoms, 6 bands): from 4 s (64 irreducible k-points) to 4 s (315 irreducible k-points) on 4 vCPUs (AMD EPYC), summing to 12 s.", "Together these used 21 vCPU-minutes."]}}